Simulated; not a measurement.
{"step": "Al(CH3CH(CH2)CH3)F* → AlF* + CH3CH(CH2)CH3*", "abbreviations": {"CH3CH(CH2)CH3": "isobutyl, C4H9"}, "face": "Al₃Ta(110)", "about": "Part of a network of reactions for the thermal atomic layer deposition of Al3Ta on itself. The slab was cut from the crystal at rev-vdW-DF2's lattice (a = 3.846, c = 8.550 Å), and is 8.1 Å thick, with its lowest 57% of atoms held and Al outermost. In rev-vdW-DF2 it had the lowest surface energy of 23 endings of 9 low-index faces that aren't polar, each in its smallest cell, at chemical potentials midway between those of the film's equilibria with its two neighbouring solids. In rev-vdW-DF2's tests of this slab with Cl, CO and an adatom, a finer k-mesh than the energies' moved an energy of adsorption by up to 0.01 eV (0.7%), a wider cell (where the site was the same) by 0.01 eV (0.6%), and more held layers by 0.04 eV (2.3%), where the percentages are of those energies' mean size.", "method": "Plane-wave PAW DFT in our DFT code. rev-vdW-DF2 made the structures and vibrations, from starts that learned potentials proposed, and r²SCAN+rVV10, optB88-vdW and RPBE are single points on those structures. optB88-vdW is close kin to rev-vdW-DF2, so their agreement shows little, and RPBE has no dispersion, so it binds large fragments too weakly. A star marks what is adsorbed. Each fragment is alone in its cell on a clean face, where a film that grows is crowded and rough. Energies are electronic, with no zero-point energy unless they say so. The slab is Al66Ta18, with its lowest 48 atoms held, in a cell of 1.40 nm² by 27.5 Å, with a dipole correction. Its k-mesh is 2×2 shifted for structures and 3×3 for energies, which are extrapolated from a Gaussian smearing of 0.2 eV. Each energy had a search for lower electronic states. rev-vdW-DF2's also tested for a magnet, and the other methods have spin only where it found one. Wavenumbers are with the slab held still, so by the reduced mass the stretch of a bond to one of its atoms is too low, by up to about half where that atom is much the lighter. Reactants and products are each at their lowest found, and apart, from runs that aren't among those timed here. Atoms count as bonded within 1.22 times the sum of their covalent radii plus 0.1 Å, and hollows of different stacking aren't told apart.", "search": "The learned potential PET-MAD began 18 scans and 40 guesses with the bonds half made, and refined the lowest, which it also tried at 24 other places. Another learned potential climbed from 32 copies of the lowest tops. DFT tried 4 of the lowest paths, and a lower one may exist. Moves between sites and conformers are taken to be faster than the step. One calculator jumped between all these structures, which is the likely cause of any warning on its trajectory's energy.", "known_errors": ["Against 15 barriers of small molecules on Ru, Rh, Ir and NiAl, derived from measurements (three are those of functionals that match molecular beams, one of them RPBE), the mean absolute error was 0.41 eV (46% of the mean size) in rev-vdW-DF2, 0.50 (55%) in r²SCAN+rVV10, 0.35 (39%) in optB88-vdW and 0.16 (18%) in RPBE. On average rev-vdW-DF2 put the 7 from the gas 0.56 eV (77%) too low, the 5 splittings on the surface 0.29 eV (31%) too low and the 3 recombinations 0.28 eV (22%) too high. In rev-vdW-DF2, 29 differences between them of over 0.2 eV (0.87 on average) were 58% off, and 86% had the right sign. So rev-vdW-DF2 missed our pass mark (0.2 eV and 25%, with differences under 50% off and 85% right in sign). RPBE met it. Trends between faces are barely tested. No measured case had a halogen, a precursor or a large ligand, or was on Mo or a silicide.", "In all 26 whole reactions that were checked against tabulated enthalpies (of metal halides, carbonyls and RuO₄), all four methods put the way from the gaseous precursor to the film too far uphill, by a mean 1.6 to 1.9 eV a molecule (47% to 57% of the mean size). Their spread doesn't show this error, and how it's shared among the steps is unknown.", "A random 162 steps were searched again on PET-MAD alone, about three times as hard and from another seed. In rev-vdW-DF2 its top was over 0.1 eV lower (about 14% of a typical barrier) in 24, and that much higher in 11. Only 10 of the lower ones were converged saddles that lead to the products, and those were at most 0.5 eV lower.", "As a test of the program alone, VASP made r²SCAN+rVV10 single points on the same structures for 1099 steps of smaller fragments without spin. Its barriers differed from our DFT code's by a mean 0.004 eV (0.6% of their mean size), and by at most 0.03."], "outcome": "The top is a saddle that was converged on DFT's forces, with a negative curvature along its mode. DFT relaxations from its two sides gave the structures before and after it. Those could stop at 0.05 eV/Å, so either may be a shelf and no true minimum.", "top_above_the_reactants_eV": {"rev-vdW-DF2": 0.85, "r²SCAN+rVV10": 0.97, "optB88-vdW": 0.85, "RPBE": 0.75, "range": "0.22 eV, 26% of their mean size (0.12 eV without RPBE)"}, "reaction_energy_eV": {"rev-vdW-DF2": 0.82, "r²SCAN+rVV10": 1.03, "optB88-vdW": 0.81, "RPBE": 0.6, "range": "0.43 eV, 53% of their mean size (0.22 eV without RPBE)", "signs": "agree"}, "rates": {"about": "By transition-state theory, at kT/h over the highest in free energy of the top and the two sides, with no tunnelling, diffusion or count of equivalent paths. Where two fragments meet, a constant is per site, and is to be multiplied by both coverages. The adsorbate's atoms vibrate harmonically on a rigid slab, with imaginary modes and those under 50 cm⁻¹ raised to that, which understates the entropy of what is loosely bound.", "°C": [200, 300, 400], "forward": {"rev-vdW-DF2_zero_point_change_to_the_top_eV": -0.02, "rev-vdW-DF2_prefactor_over_the_top_at_300_°C_per_s": "1.2e+13", "log10_rate_constant_per_s": {"rev-vdW-DF2": [4.2, 5.8, 6.9], "r²SCAN+rVV10": [2.9, 4.7, 6.0], "optB88-vdW": [4.2, 5.8, 6.9], "RPBE": [5.3, 6.7, 7.7], "range": [2.4, 2.0, 1.7], "range_without_RPBE": [1.3, 1.1, 0.9]}}, "backward": {"rev-vdW-DF2_zero_point_change_to_the_top_eV": 0.0, "rev-vdW-DF2_prefactor_over_the_top_at_300_°C_per_s": "1.0e+12", "log10_rate_constant_per_s": {"rev-vdW-DF2": [11.7, 11.8, 11.8], "r²SCAN+rVV10": [12.6, 12.5, 12.4], "optB88-vdW": [11.6, 11.7, 11.7], "RPBE": [10.5, 10.8, 11.0], "range": [2.1, 1.7, 1.4], "range_without_RPBE": [1.0, 0.8, 0.7]}}}, "in_rev-vdW-DF2": {"apart": {"Al(CH3CH(CH2)CH3)F*": "Al to 3 Al and 1 Ta; F to 1 Al", "AlF*": "Al to 5 Al", "CH3CH(CH2)CH3*": "C to 1 Al"}, "along_the_path": {"before": {"eV_against_the_top_on_the_structures_mesh": -0.38, "parting_Al1–C2_Å": 2.11, "bonded": "Al to 3 Al and 1 Ta; C to 1 Al"}, "top": {"eV_against_the_top_on_the_structures_mesh": 0.0, "parting_Al1–C2_Å": 4.16, "bonded": "Al to 3 Al and 1 Ta; C to 1 Al"}, "after": {"eV_against_the_top_on_the_structures_mesh": -0.04, "parting_Al1–C2_Å": 4.7, "bonded": "Al to 5 Al; C to 1 Al"}}, "at_the_top": {"bonds_to_the_slab_Å": {"Al1–Al(s)": [2.6, 2.61, 2.67], "Al1–Ta(s)": [3.02], "C2–Al(s)": [2.02]}, "own_bonds_Å": {"C2–C5": 1.53, "C5–C7": 1.53, "C5–C11": 1.53, "Al1–F15": 1.68}, "bader_charge_e": "not given, as its basins were doubtful", "work_function_eV": {"clean": 4.01, "with_it": 4.48}, "d_band_centre_of_the_bonded_atoms_when_clean_eV": 0.47, "largest_move_of_a_slab_atom_Å": 0.32, "wavenumbers_cm-1": "21 36 38 65 75 79 114 139 173 208 232 236 287 368 401 543 637 771 800 892 932 937 990 1031 1130 1152 1176 1275 1283 1342 1360 1385 1424 1434 1445 1448 2687 2892 2910 2927 2942 2969 2990 2995 3002", "structure_Å": "Al1 0.00 0.00 1.22; C2 -3.20 2.41 2.32; H3 -2.34 1.90 2.77; H4 -3.05 3.50 2.48; C5 -4.49 1.96 3.03; H6 -5.37 2.32 2.43; C7 -4.57 0.44 3.11; H8 -5.52 0.11 3.57; H9 -3.74 0.04 3.71; H10 -4.51 -0.02 2.11; C11 -4.63 2.59 4.42; H12 -5.56 2.28 4.91; H13 -4.63 3.69 4.36; H14 -3.79 2.29 5.06; F15 0.01 0.07 2.89; Ta(s) -1.79 0.01 -1.21; Al(s) 0.94 0.01 -1.28; Al(s) -0.48 -2.24 0.01; Al(s) -0.46 2.24 -0.03; Al(s) -3.22 2.20 0.31"}}, "notes": ["In r²SCAN+rVV10 the top lies below the reactants or the products, so the barrier is only the rise to the higher of those."], "doubts": ["Some of these results are doubtful; see the notes after them."], "notes_on_the_results": {"doubts": ["On a rigid slab the saddle has no imaginary mode, so its lowest one is left out of the rates."]}, "run_times": ["a search for a fragment's poses with the learned potential PET-MAD (99 atoms): 890 s on 16 vCPUs (AMD EPYC).", "a search for a step's saddles with the learned potential PET-MAD (99 atoms): 1,512 s on 16 vCPUs (AMD EPYC).", "rev-vdW-DF2 search for a saddle and its ends in our DFT code, with the learned potential PET-MAD choosing the steps, 2 runs (99 atoms): 893 to 1,182 s each on 16 vCPUs (AMD EPYC, Intel Xeon).", "rev-vdW-DF2 relaxation of a slab in our DFT code (84 atoms): 35 s on 16 vCPUs (AMD EPYC).", "rev-vdW-DF2 single point on a slab in our DFT code, with a search for lower electronic states, 3 runs (84 to 99 atoms): 17 to 290 s each on 16 vCPUs (AMD EPYC).", "r²SCAN+rVV10 single point on a slab in our DFT code, with a search for lower electronic states, 2 runs (84 to 99 atoms): 101 to 164 s each on 16 vCPUs (AMD EPYC).", "optB88-vdW single point on a slab in our DFT code, with a search for lower electronic states, 2 runs (84 to 99 atoms): 38 to 54 s each on 16 vCPUs (AMD EPYC).", "RPBE single point on a slab in our DFT code, with a search for lower electronic states, 2 runs (84 to 99 atoms): 43 to 44 s each on 16 vCPUs (AMD EPYC).", "searches for saddles and their ends with a learned potential, and not DFT (99 atoms): 12 s on one shared H100.", "rev-vdW-DF2 force constants of an adsorbate by finite differences in our DFT code, 3 runs (99 atoms): 535 to 716 s each on 16 vCPUs (AMD EPYC, Intel Xeon)."]}